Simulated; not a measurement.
{"formula": "VMoPd4", "space_group": "P4/mmm", "property": "magnetic ground state among collinear orders", "method": {"name": "r²SCAN", "program": "dft", "known_error": "On metals of V to Ni other than oxides and halides in our tests, it told rightly whether a magnet has a net moment or is an antiferromagnet in 82 of 96, made strong magnets' net moments 14% too large on average, and gave moments to 13 of 22 that have no magnetic order. Its competing phases and elements may have used any of our builds. Put on one zero, their energies agreed within 0.13 meV per atom in nine of ten, but about one magnetic run in fifty ended in another state."}, "notes": ["The moments are spins alone, and a site's is that within a sphere whose radius is about 0.4 of its atom's shortest bond.", "Plain r²SCAN's moments in the antiferromagnetic metals that we tested were about right where the measured ones are large, but 1 to 2 μB too high where those are about 2 μB or less. Plain r²SCAN also gives moments, small or large, to many metals that have no magnetic order."], "caution": "Some of these results are doubtful; see the notes after them.", "values": {"magnetic_order": "antiferromagnetic", "kind_of_order_is_decided_in_this_method": true, "net_moment_μB_per_formula_unit": 0.0, "site_moments_μB": {"V": [1.64, -1.64]}, "list_of_orders": [{"order": "the ground state's order (spins opposed in half of the V–V pairs at 2.76 Å, all at 3.91 Å and all at 11.61 Å)", "energy_meV_per_magnetic_atom": -84}, {"order": "spins opposed in half of the V–V pairs at 2.76 Å, all at 3.91 Å and none at 11.61 Å", "energy_meV_per_magnetic_atom": -81}, {"order": "spins opposed in half of the V–V pairs at 2.76 Å, all at 3.91 Å and half at 11.61 Å", "energy_meV_per_magnetic_atom": -76}, {"order": "spins opposed in all of the V–V pairs at 2.76 Å, none at 3.91 Å and all at 11.61 Å", "energy_meV_per_magnetic_atom": -58}, {"order": "parallel spins", "energy_meV_per_magnetic_atom": 0}]}, "structure": {"cell": {"a": 2.75, "c": 11.709}, "sites": [["V", "1a", 0, 0, 0], ["Mo", "1d", 0.5, 0.5, 0.5], ["Pd", "2g", 0, 0, 0.3348], ["Pd", "2h", 0.5, 0.5, 0.1572]], "relaxed_in": "r²SCAN", "starting_structure": "a calculated one from the Alexandria database"}, "ground_state": {"method": "r²SCAN", "program": "dft", "energy_above_hull_meV_per_atom": 23}, "notes_on_the_results": {"notes": ["By their coarse meshes of k-points, the list's energies can be several meV off.", "Spins are opposed in half of the V–V pairs at 2.75 Å and in all at 3.89 Å. The spins form alternating (101) layers, 2.7 Å apart.", "This is the lowest state found from ten collinear starts. The list's distances and energies, per V, are from rougher runs with fewer k-points, on the structure relaxed from parallel spins. With the two compared states relaxed and with the full k-points, this state lies 83 meV per V below parallel spins. The list leaves out further states, from −42 up.", "In its magnetic order, a distortion strains the crystal by up to 0.3%, which is averaged out in the structure that is given."]}}